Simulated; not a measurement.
{"formula": "CsGdPo2", "space_group": "R-3m", "property": "Mössbauer parameters", "of": {"nucleus": "155Gd"}, "method": {"name": "r²SCAN+rVV10", "program": "dft", "known_error": "In our tests its isomer shifts missed 17 measured ones by 0.02 mm/s on average, of a range of 0.7."}, "notes": ["The parameters are for atoms at rest. Velocities are for the γ ray of 86.5 keV. The coupling is eQVzz, for the ground level's tabulated quadrupole moment Q of +1270 mb (Stone, IAEA, INDC(NDS)-0833, 2021).", "The isomer shift is against a source in SmPd₃, from the density at the nucleus by a straight line that is fitted to the measured shifts of 17 sites. Thirteen of those sites are in closely related silicides, and none is in an oxide. In our tests on three metals, Vzz was 0.4 to 1.6 times the measured one.", "Spin–orbit coupling is left out, which can move the gradients at and beside Gd and Po. In our tests it moved some heavy elements' by next to nothing, and Bi's in Bi₂Se₃ by over half.", "The gradients are those of the magnetic state, whose order, uneven filling of the orbitals or slight distortion can give a site a gradient or an asymmetry that the structure's symmetry forbids.", "The remaining notes are on the crystal's structure and ground state.", "Nearly all the compounds of Po from which the hull is built are copies of like elements' compounds, so a missing competing phase is likelier than usual.", "Without spin–orbit coupling, the gap in r²SCAN+rVV10 of a compound of Pb, Bi or Po can be far wider than the real one, as it is in PbTe and Bi₂Te₃.", "With spin–orbit coupling a gap in r²SCAN+rVV10 is usually too narrow, so it needn't be nearer the real one than the gap without.", "r²SCAN+rVV10 can choose the wrong magnetic order, or give one to a crystal that really has none."], "structure": {"cell": {"a": 4.637, "c": 27.101}, "sites": [["Cs", "3a", 0, 0, 0], ["Gd", "3b", 0, 0, 0.5], ["Po", "6c", 0, 0, 0.2318]], "relaxed_in": "r²SCAN+rVV10", "starting_structure": "a guess, made by putting other elements into another crystal's structure, with its cell estimated from like compounds, by learned potentials and a fit to DFT's volumes"}, "values": {"sites": {"Gd": {"isomer_shift_mm_per_s": 0.54, "quadrupole_coupling_mm_per_s": 0.26, "Vzz_1e21_V_per_m2": 0.6, "asymmetry": 0.13, "Vzz_axis": "along c"}}}, "ground_state": {"method": "r²SCAN+rVV10", "program": "dft", "energy_above_hull_meV_per_atom": 0, "magnetic_order": "antiferromagnetic"}, "notes_on_the_results": {"notes": ["No hyperfine field is given, since in our tests at Eu and Gd its contact part was 3 to 8 times the whole measured field."]}, "run_times": {"this_property": ["r²SCAN+rVV10 single point with electric field gradients (8 atoms, 128 k-points, spin-polarised): 27 s on 16 vCPUs (Intel Xeon)."]}}